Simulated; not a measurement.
{"formula": "CuMn4O8", "space_group": "C2/m", "property": "Bader charges", "method": {"name": "r²SCAN+U (U = 3 eV on Cu and 1.7 eV on Mn), with Bader's analysis of the density", "program": "our DFT code", "known_error": "In our tests on over 100 crystals, our DFT code's and VASP's mean charges of an element differed by 0.01 e in the median, and by about 0.3 e at most, in perchlorates, where our DFT code's match a calculation with all the electrons."}, "notes": ["Sites are numbered by element in the order of the structure's list, and are given only where an element's atoms differ by 0.05 e or more.", "A Bader charge is not an oxidation state: in a salt it's usually smaller, and in an alloy it also counts how the atoms share the space.", "Our own script averages the atoms' charges, and gives any maximum of the density on a bond between two like atoms of a non-metal or metalloid to those atoms.", "The remaining notes are on the crystal's structure and ground state.", "In our tests on ten oxides and oxychlorides of divalent Cu, the gap in r²SCAN with a U missed measured ones by 0.4 eV on average, and was from 1.0 too narrow to 0.4 too wide.", "r²SCAN+U can choose the wrong magnetic order, or give one to a crystal that really has none.", "Where Cu is beyond divalent, the gap and the moments can be false: r²SCAN with a U gave both to LaCuO₃, whose films are paramagnetic metals (Wang et al., arXiv:2504.07369, 2025)."], "values": {"mean_charges_e": {"Cu": 1.25, "Mn": 1.91, "O": -1.11}, "charges_of_unlike_sites_e": {"Mn1": 1.83, "Mn2": 1.98}, "mean_basin_volumes_Å3": {"Cu": 10.7, "Mn": 7.8, "O": 13.7}}, "structure": {"cell": {"a": 9.996, "b": 5.669, "c": 7.178, "beta": 131.6}, "sites": [["Cu", "2a", 0, 0, 0], ["Mn", "4h", 0, 0.2493, 0.5], ["Mn", "4i", 0.2638, 0, 0.9918], ["O", "4i", 0.1746, 0, 0.6661], ["O", "4i", 0.3319, 0, 0.3167], ["O", "8j", 0.0847, 0.2282, 0.8884]], "relaxed_in": "r²SCAN+U (U = 3 eV on Cu and 1.7 eV on Mn)", "starting_structure": "a calculated one from the Alexandria database"}, "ground_state": {"method": "r²SCAN+U", "program": "our DFT code", "energy_above_hull_meV_per_atom": 48, "magnetic_order": "ferrimagnetic"}, "notes_on_the_results": {"notes": ["The remaining notes are on the crystal's structure and ground state.", "Another structure of this formula, one from our own calculations in space group Pmn2_1, lies 44 meV per atom below the crystal."]}, "run_times": {"this_property": ["Our DFT code, r²SCAN+U single point with Bader charges (13 atoms, 256 k-points, spin-polarised): 32 s on 16 vCPUs (AMD EPYC)."]}}